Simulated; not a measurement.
{"formula": "Sc2HfIr3", "space_group": "Cmmm", "property": "Mössbauer parameters", "of": {"nucleus": "193Ir"}, "method": {"name": "r²SCAN", "program": "dft", "known_error": "These runs use's own PAW data, which differ from the ground state's."}, "notes": ["Spin–orbit coupling is left out, which can move the gradients at and beside Hf and Ir. In our tests it moved some heavy elements' by next to nothing, and Bi's in Bi₂Se₃ by over half."], "structure": {"cell": {"a": 4.439, "b": 13.298, "c": 3.434}, "sites": [["Sc", "4i", 0, 0.3314, 0], ["Hf", "2a", 0, 0, 0], ["Ir", "2c", 0.5, 0, 0.5], ["Ir", "4j", 0, 0.1644, 0.5]], "relaxed_in": "r²SCAN", "starting_structure": "a calculated one from the Alexandria database"}, "values": {"sites": {"Ir1": {"isomer_shift_mm_per_s": 1.16, "quadrupole_splitting_mm_per_s": 1.29, "Vzz_1e21_V_per_m2": 8.23, "asymmetry": 0.34, "Vzz_axis": "along c"}, "Ir2": {"isomer_shift_mm_per_s": 1.21, "quadrupole_splitting_mm_per_s": 1.27, "Vzz_1e21_V_per_m2": 8.23, "asymmetry": 0.08, "Vzz_axis": "along c"}}, "mean_isomer_shift_mm_per_s": 1.19}, "ground_state": {"method": "r²SCAN", "program": "dft", "energy_above_hull_meV_per_atom": 11, "magnetic_order": "none"}, "notes_on_the_results": {"notes": ["The parameters are for atoms at rest. Velocities are for the γ ray of 73 keV. The splitting has the sign of eQVzz, for the ground level's tabulated quadrupole moment Q of +751 mb (Stone, IAEA, INDC(NDS)-0833, 2021). A site's number counts its element's sites in the structure's order.", "By Löwdin's projections in the DFT code, Ir1's d orbitals hold 8.05 electrons, and dxy + dx²−y² − (dxz + dyz)/2 − dz² is −0.10, with z along the axis of Vzz; Ir2's d orbitals hold 8.09 electrons, and dxy + dx²−y² − (dxz + dyz)/2 − dz² is −0.11, with z along the axis of Vzz. These counts move charge from anions to cations, so they compare only between sites with like neighbours, and to about 0.03 electron. A positive imbalance makes Vzz more positive, but uneven p orbitals, which aren't counted, often outweigh it.", "The isomer shift is against Ir metal, from the density at the nucleus by a straight line that is fitted to the measured shifts of 7 sites. So few sites make the known error itself unsure, and five of them are complex ions, which we calculated in salts of our own choice."]}, "run_times": {"this_property": ["r²SCAN single point with electric field gradients (6 atoms, 3,900 k-points): 3.9 min on 4 vCPUs (Intel Xeon).", "r²SCAN single point with electric field gradients on a coarser k-mesh as a check (6 atoms, 1,800 k-points): 51 s on 4 vCPUs (Intel Xeon).", "r²SCAN single point (6 atoms, 864 k-points): 30 s on 4 vCPUs (AMD EPYC).", "Together these used 21 vCPU-minutes."]}}